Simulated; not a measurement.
{"material": "Ge/Zn₀.₁₈₇₅Mg₀.₈₁₂₅S on Ge(110)", "family": "junctions between semiconductors of different families", "design": {"substrate": "Ge", "face": "110", "first": "Ge", "second": "Zn0.1875Mg0.8125S"}, "junction": "Ge/Zn₀.₁₈₇₅Mg₀.₈₁₂₅S on Ge(110)", "substrate": "Ge", "face": "110", "method": "VASP. Each layer is strained to the substrate's lattice and relaxed in r²SCAN+rVV10. Its band edges are HSE06's, plus the shift that spin–orbit coupling gives the valence edge in r²SCAN. A superlattice of the two, relaxed in r²SCAN, lines them up. An alloy's conduction edge is the centre of its lowest unfolded valley. Its valence edge comes from the centre of its cell's three top levels, split again by the standard three-band formula, with its parents' calculated splitting under this strain and the cell's own strength of spin–orbit coupling.", "check_against_measurements": {"summary": "Against 14 measured junctions between families, the barrier for holes missed by 0.38 eV on average and by up to 0.75. Ten have germanium or its tin alloy as one side, six of them from one laboratory, and all ten steps came out too large in size. Only two join a III–V to a II–VI, and both came out about 0.2 eV too small. The other two, with silicon and copper chloride, came out 0.6 eV too small, and silicon-rich layers were left out of these rules after that was seen. Ten were measured on (001), where the offset depends on the interface's make-up, and all were calculated on (110). Barriers for electrons missed by 0.34 on average, their changes were no better than predicting none, and the gaps weren't scored.", "properties": {"barrier for holes": {"bar": "missed, with values 0.38 eV off on average against a bar of 0.34, though its error in a change is 0.17 where predicting no change has 0.49", "least_change_taken_as_resolved": "0.65 eV"}}, "failed": {"barrier for electrons": "an error in a change of 0.34 eV, against a bar of 0.17 and 0.33 for predicting no change"}}, "limits": "The atoms are at rest and the interfaces abrupt. Each layer is taken as coherent and uniform, whether or not it could be grown so. This method's gaps are mostly too small, by up to about 0.3 eV in cubic III–V compounds, 0.5 in cubic II–VI ones and 0.9 in ZnO, so it can close a narrow gap that is really open. Real interfaces between families mix and dope each other, which is left out. Against the centre of the top levels in cells of 256 atoms, in r²SCAN without spin–orbit coupling, an alloy's valence edge was mostly within 0.04 eV, but up to 0.12 too low in alloys of very unlike anions, whose highest, partly localised level lay up to 0.18 above it. The small cell also mixes the valleys, so the conduction edge can lie 0.3 eV above the cell's lowest level, and is then uncertain by about 0.1.", "definition": "A barrier is the step in energy that a carrier meets in passing from the first layer into the second, as the mean of the superlattice's two interfaces. For electrons it is the second layer's conduction edge less the first's, and for holes the first layer's valence edge less the second's.", "barriers_eV": {"HSE06": {"electrons": 0.4, "holes": 2.906}, "HSE06 with spin–orbit coupling": {"electrons": 0.4, "holes": 2.993}}, "alignment_as_calculated": "of type I, with both carriers in the first layer, though its smaller barrier is near enough to zero for the method's error to change the type", "first_layer": {"material": "Ge", "cell": "four atoms", "unstrained_a_by_Vegards_law_A": 5.65, "mean_strain_in_plane_percent": 0.0, "strain_along_growth_axis_percent": -0.0, "mean_tensile_stress_in_plane_GPa": -0.1, "mean_bond_lengths_A": {"Ge–Ge": 2.447}, "band_gap_eV": {"HSE06": 0.812, "HSE06 with spin–orbit coupling": 0.716}, "HSE06_valleys_above_conduction_edge_eV": {"L": [-0.0, -0.0, 0.0, 0.0], "Γ": [0.09], "Δ": [0.24, 0.24, 0.24], "X": [0.44, 0.44, 0.44]}, "r2SCAN_splitting_of_top_two_valence_bands_eV": 0.0, "structure_before_relaxing": {"cell_A": [[3.995, 0.0, 0.0], [0.0, 5.65, 0.0], [0.0, 0.0, 3.995]], "symbols": ["Ge", "Ge", "Ge", "Ge"], "positions_A": [[0.0, 0.0, 0.999], [0.0, 1.412, 2.996], [1.998, 2.825, 2.996], [1.998, 4.238, 0.999]]}, "structure_after_relaxing": {"cell_A": [[3.995, 0.0, 0.0], [0.0, 5.65, 0.0], [0.0, 0.0, 3.995]], "symbols": ["Ge", "Ge", "Ge", "Ge"], "positions_A": [[0.0, 0.0, 0.999], [0.0, 1.412, 2.996], [1.998, 2.825, 2.996], [1.998, 4.238, 0.999]]}}, "second_layer": {"material": "Zn0.1875Mg0.8125S", "cell": "one special quasirandom structure of 32 atoms", "unstrained_a_by_Vegards_law_A": 5.595, "mean_strain_in_plane_percent": 0.98, "strain_along_growth_axis_percent": -0.72, "mean_tensile_stress_in_plane_GPa": 1.1, "mean_bond_lengths_A": {"Mg–S": 2.449, "Zn–S": 2.365}, "band_gap_eV": {"HSE06": 4.118, "HSE06 with spin–orbit coupling": 4.11}, "HSE06_valleys_above_conduction_edge_eV": {"Γ": [0.0], "X": [0.55, 0.55, 0.53], "Δ": [0.74, 0.74, 0.72], "L": [1.6, 1.6, 1.69, 1.69]}, "splitting_of_top_two_valence_bands_from_its_parents_under_this_strain_eV": 0.075, "small_cells_own_highest_level_above_the_valence_edge_eV": -0.008, "structure_before_relaxing": {"cell_A": [[7.99, 0.0, 0.0], [0.0, 11.3, 0.0], [0.0, 0.0, 7.866]], "symbols": ["Zn", "S", "Mg", "S", "Mg", "S", "Mg", "S", "Zn", "S", "Mg", "S", "Mg", "S", "Mg", "S", "Mg", "S", "Mg", "S", "Mg", "S", "Mg", "S", "Zn", "S", "Mg", "S", "Mg", "S", "Mg", "S"], "positions_A": [[0.0, 0.0, 0.983], [0.0, 1.412, 2.95], [1.998, 2.825, 2.95], [1.998, 4.238, 0.983], [0.0, 0.0, 4.916], [0.0, 1.412, 6.883], [1.998, 2.825, 6.883], [1.998, 4.238, 4.916], [0.0, 5.65, 0.983], [0.0, 7.062, 2.95], [1.998, 8.475, 2.95], [1.998, 9.888, 0.983], [0.0, 5.65, 4.916], [0.0, 7.062, 6.883], [1.998, 8.475, 6.883], [1.998, 9.888, 4.916], [3.995, 0.0, 0.983], [3.995, 1.412, 2.95], [5.993, 2.825, 2.95], [5.993, 4.238, 0.983], [3.995, 0.0, 4.916], [3.995, 1.412, 6.883], [5.993, 2.825, 6.883], [5.993, 4.238, 4.916], [3.995, 5.65, 0.983], [3.995, 7.062, 2.95], [5.993, 8.475, 2.95], [5.993, 9.888, 0.983], [3.995, 5.65, 4.916], [3.995, 7.062, 6.883], [5.993, 8.475, 6.883], [5.993, 9.888, 4.916]]}, "structure_after_relaxing": {"cell_A": [[7.99, 0.0, 0.0], [0.0, 11.3, 0.0], [0.0, 0.0, 7.855]], "symbols": ["Zn", "S", "Mg", "S", "Mg", "S", "Mg", "S", "Zn", "S", "Mg", "S", "Mg", "S", "Mg", "S", "Mg", "S", "Mg", "S", "Mg", "S", "Mg", "S", "Zn", "S", "Mg", "S", "Mg", "S", "Mg", "S"], "positions_A": [[0.0, 0.001, 0.982], [-0.0, 1.392, 2.887], [1.993, 2.843, 2.91], [1.997, 4.354, 0.982], [-0.0, -0.018, 4.91], [0.0, 1.392, 6.932], [1.993, 2.843, 6.909], [1.992, 4.231, 4.91], [-0.0, 5.653, 0.982], [0.0, 7.018, 2.894], [1.993, 8.445, 2.91], [1.94, 9.944, 0.982], [-0.0, 5.631, 4.91], [-0.0, 7.018, 6.925], [1.993, 8.445, 6.909], [2.0, 9.855, 4.91], [3.995, -0.008, 0.982], [3.995, 1.437, 2.939], [5.998, 2.843, 2.91], [5.993, 4.354, 0.982], [3.995, -0.015, 4.91], [3.995, 1.437, 6.88], [5.998, 2.843, 6.909], [5.998, 4.231, 4.91], [3.995, 5.651, 0.982], [3.995, 7.029, 2.888], [5.998, 8.445, 2.91], [6.051, 9.944, 0.982], [3.995, 5.632, 4.91], [3.995, 7.029, 6.931], [5.997, 8.444, 6.909], [5.99, 9.855, 4.91]]}}, "superlattice_before_relaxing": {"cell_A": [[7.99, 0.0, 0.0], [0.0, 11.3, 0.0], [0.0, 0.0, 31.691]], "symbols": ["Ge", "Ge", "Ge", "Ge", "Ge", "Ge", "Ge", "Ge", "Ge", "Ge", "Ge", "Ge", "Ge", "Ge", "Ge", "Ge", "Ge", "Ge", "Ge", "Ge", "Ge", "Ge", "Ge", "Ge", "Ge", "Ge", "Ge", "Ge", "Ge", "Ge", "Ge", "Ge", "Ge", "Ge", "Ge", "Ge", "Ge", "Ge", "Ge", "Ge", "Ge", "Ge", "Ge", "Ge", "Ge", "Ge", "Ge", "Ge", "Ge", "Ge", "Ge", "Ge", "Ge", "Ge", "Ge", "Ge", "Ge", "Ge", "Ge", "Ge", "Ge", "Ge", "Ge", "Ge", "Zn", "S", "Mg", "S", "Mg", "S", "Mg", "S", "Zn", "S", "Mg", "S", "Mg", "S", "Mg", "S", "Mg", "S", "Mg", "S", "Mg", "S", "Mg", "S", "Zn", "S", "Mg", "S", "Mg", "S", "Mg", "S", "Zn", "S", "Mg", "S", "Mg", "S", "Mg", "S", "Zn", "S", "Mg", "S", "Mg", "S", "Mg", "S", "Mg", "S", "Mg", "S", "Mg", "S", "Mg", "S", "Zn", "S", "Mg", "S", "Mg", "S", "Mg", "S"], "positions_A": [[7.99, 0.0, 0.999], [7.99, 1.412, 2.996], [1.998, 2.825, 2.996], [1.998, 4.238, 0.999], [7.99, 0.0, 4.994], [7.99, 1.412, 6.992], [1.998, 2.825, 6.992], [1.998, 4.238, 4.994], [7.99, 0.0, 8.989], [7.99, 1.412, 10.987], [1.998, 2.825, 10.987], [1.998, 4.238, 8.989], [7.99, 0.0, 12.984], [7.99, 1.412, 14.982], [1.998, 2.825, 14.982], [1.998, 4.238, 12.984], [7.99, 5.65, 0.999], [7.99, 7.062, 2.996], [1.998, 8.475, 2.996], [1.998, 9.888, 0.999], [7.99, 5.65, 4.994], [7.99, 7.062, 6.992], [1.998, 8.475, 6.992], [1.998, 9.888, 4.994], [7.99, 5.65, 8.989], [7.99, 7.062, 10.987], [1.998, 8.475, 10.987], [1.998, 9.888, 8.989], [7.99, 5.65, 12.984], [7.99, 7.062, 14.982], [1.998, 8.475, 14.982], [1.998, 9.888, 12.984], [3.995, 0.0, 0.999], [3.995, 1.412, 2.996], [5.993, 2.825, 2.996], [5.993, 4.238, 0.999], [3.995, 0.0, 4.994], [3.995, 1.412, 6.992], [5.993, 2.825, 6.992], [5.993, 4.238, 4.994], [3.995, 0.0, 8.989], [3.995, 1.412, 10.987], [5.993, 2.825, 10.987], [5.993, 4.238, 8.989], [3.995, 0.0, 12.984], [3.995, 1.412, 14.982], [5.993, 2.825, 14.982], [5.993, 4.238, 12.984], [3.995, 5.65, 0.999], [3.995, 7.062, 2.996], [5.993, 8.475, 2.996], [5.993, 9.888, 0.999], [3.995, 5.65, 4.994], [3.995, 7.062, 6.992], [5.993, 8.475, 6.992], [5.993, 9.888, 4.994], [3.995, 5.65, 8.989], [3.995, 7.062, 10.987], [5.993, 8.475, 10.987], [5.993, 9.888, 8.989], [3.995, 5.65, 12.984], [3.995, 7.062, 14.982], [5.993, 8.475, 14.982], [5.993, 9.888, 12.984], [0.0, 0.001, 16.962], [7.99, 1.392, 18.868], [1.993, 2.843, 18.891], [1.997, 4.354, 16.963], [0.0, 11.282, 20.89], [0.0, 1.392, 22.913], [1.993, 2.843, 22.889], [1.992, 4.231, 20.89], [0.0, 5.653, 16.962], [0.0, 7.018, 18.875], [1.993, 8.445, 18.89], [1.94, 9.944, 16.962], [7.99, 5.631, 20.89], [7.99, 7.018, 22.906], [1.993, 8.445, 22.89], [2.0, 9.855, 20.89], [3.995, 11.292, 16.963], [3.995, 1.437, 18.92], [5.998, 2.843, 18.891], [5.993, 4.354, 16.962], [3.995, 11.285, 20.89], [3.995, 1.437, 22.86], [5.998, 2.843, 22.889], [5.998, 4.231, 20.89], [3.995, 5.651, 16.962], [3.995, 7.029, 18.868], [5.998, 8.445, 18.89], [6.051, 9.944, 16.962], [3.995, 5.632, 20.89], [3.995, 7.029, 22.912], [5.997, 8.444, 22.89], [5.99, 9.855, 20.89], [0.0, 0.001, 24.818], [7.99, 1.392, 26.723], [1.993, 2.843, 26.746], [1.997, 4.354, 24.818], [0.0, 11.282, 28.745], [0.0, 1.392, 30.768], [1.993, 2.843, 30.745], [1.992, 4.231, 28.745], [0.0, 5.653, 24.818], [0.0, 7.018, 26.73], [1.993, 8.445, 26.745], [1.94, 9.944, 24.818], [7.99, 5.631, 28.745], [7.99, 7.018, 30.761], [1.993, 8.445, 30.745], [2.0, 9.855, 28.745], [3.995, 11.292, 24.818], [3.995, 1.437, 26.775], [5.998, 2.843, 26.746], [5.993, 4.354, 24.818], [3.995, 11.285, 28.745], [3.995, 1.437, 30.716], [5.998, 2.843, 30.745], [5.998, 4.231, 28.745], [3.995, 5.651, 24.818], [3.995, 7.029, 26.724], [5.998, 8.445, 26.746], [6.051, 9.944, 24.818], [3.995, 5.632, 28.745], [3.995, 7.029, 30.767], [5.997, 8.444, 30.745], [5.99, 9.855, 28.745]]}, "superlattice_after_relaxing": {"cell_A": [[7.99, 0.0, 0.0], [0.0, 11.3, 0.0], [0.0, 0.0, 31.691]], "symbols": ["Ge", "Ge", "Ge", "Ge", "Ge", "Ge", "Ge", "Ge", "Ge", "Ge", "Ge", "Ge", "Ge", "Ge", "Ge", "Ge", "Ge", "Ge", "Ge", "Ge", "Ge", "Ge", "Ge", "Ge", "Ge", "Ge", "Ge", "Ge", "Ge", "Ge", "Ge", "Ge", "Ge", "Ge", "Ge", "Ge", "Ge", "Ge", "Ge", "Ge", "Ge", "Ge", "Ge", "Ge", "Ge", "Ge", "Ge", "Ge", "Ge", "Ge", "Ge", "Ge", "Ge", "Ge", "Ge", "Ge", "Ge", "Ge", "Ge", "Ge", "Ge", "Ge", "Ge", "Ge", "Zn", "S", "Mg", "S", "Mg", "S", "Mg", "S", "Zn", "S", "Mg", "S", "Mg", "S", "Mg", "S", "Mg", "S", "Mg", "S", "Mg", "S", "Mg", "S", "Zn", "S", "Mg", "S", "Mg", "S", "Mg", "S", "Zn", "S", "Mg", "S", "Mg", "S", "Mg", "S", "Zn", "S", "Mg", "S", "Mg", "S", "Mg", "S", "Mg", "S", "Mg", "S", "Mg", "S", "Mg", "S", "Zn", "S", "Mg", "S", "Mg", "S", "Mg", "S"], "positions_A": [[7.99, 0.079, 1.127], [7.99, 1.68, 2.999], [1.997, 3.093, 3.035], [1.996, 4.334, 0.939], [7.99, 0.243, 4.997], [7.99, 1.66, 7.0], [1.997, 3.074, 7.035], [1.997, 4.482, 5.039], [7.99, 0.247, 9.001], [7.99, 1.651, 11.003], [2.0, 3.062, 11.031], [1.997, 4.484, 9.034], [7.99, 0.259, 13.013], [7.99, 1.54, 15.091], [2.001, 2.955, 14.929], [1.993, 4.497, 13.02], [7.99, 5.731, 1.133], [7.99, 7.33, 3.003], [1.997, 8.742, 3.035], [1.999, 9.985, 0.94], [7.99, 5.894, 4.997], [7.99, 7.309, 6.998], [1.997, 8.722, 7.036], [1.998, 10.131, 5.04], [7.99, 5.899, 8.999], [7.99, 7.317, 10.991], [2.001, 8.725, 11.035], [1.999, 10.136, 9.032], [7.99, 5.908, 12.978], [7.99, 7.144, 15.071], [1.986, 8.567, 14.93], [2.002, 10.147, 13.038], [3.995, 0.081, 1.139], [3.995, 1.682, 3.005], [5.993, 3.093, 3.035], [5.994, 4.334, 0.938], [3.995, 0.244, 4.999], [3.995, 1.663, 6.998], [5.993, 3.074, 7.035], [5.993, 4.482, 5.039], [3.995, 0.248, 8.994], [3.995, 1.645, 10.996], [5.99, 3.062, 11.031], [5.993, 4.484, 9.034], [3.995, 0.277, 13.019], [3.995, 1.552, 15.102], [5.989, 2.955, 14.929], [5.997, 4.497, 13.02], [3.995, 5.729, 1.127], [3.995, 7.329, 2.999], [5.993, 8.742, 3.035], [5.991, 9.985, 0.94], [3.995, 5.894, 4.997], [3.995, 7.309, 7.0], [5.993, 8.722, 7.036], [5.992, 10.131, 5.04], [3.995, 5.897, 9.002], [3.995, 7.307, 11.001], [5.99, 8.725, 11.035], [5.992, 10.136, 9.032], [3.995, 5.908, 13.002], [3.995, 7.167, 15.095], [6.005, 8.568, 14.93], [5.988, 10.147, 13.038], [-0.0, -0.035, 16.921], [7.99, 1.189, 18.942], [1.99, 2.607, 18.858], [1.998, 4.204, 16.946], [0.0, 11.046, 20.909], [0.0, 1.165, 22.906], [1.99, 2.6, 22.844], [1.996, 4.0, 20.857], [0.0, 5.589, 16.913], [0.0, 6.799, 18.943], [1.979, 8.205, 18.882], [1.917, 9.782, 16.966], [7.99, 5.381, 20.912], [7.99, 6.79, 22.901], [1.984, 8.214, 22.845], [1.999, 9.639, 20.862], [3.995, 11.127, 17.02], [3.995, 1.225, 18.996], [6.0, 2.607, 18.858], [5.992, 4.204, 16.946], [3.995, 11.054, 20.927], [3.995, 1.21, 22.879], [6.001, 2.6, 22.844], [5.994, 4.0, 20.857], [3.995, 5.598, 16.926], [3.995, 6.832, 18.943], [6.011, 8.205, 18.882], [6.073, 9.782, 16.966], [3.995, 5.394, 20.911], [3.995, 6.814, 22.905], [6.007, 8.214, 22.845], [5.991, 9.639, 20.862], [0.0, -0.237, 24.793], [7.99, 1.156, 26.695], [1.989, 2.589, 26.678], [1.999, 4.114, 24.769], [-0.0, 11.021, 28.686], [-0.0, 1.198, 30.687], [1.995, 2.636, 30.668], [1.994, 3.995, 28.653], [0.0, 5.409, 24.799], [0.0, 6.772, 26.715], [1.983, 8.194, 26.668], [1.942, 9.713, 24.768], [7.99, 5.374, 28.722], [7.99, 6.865, 30.704], [1.999, 8.294, 30.664], [1.999, 9.631, 28.631], [3.995, 11.059, 24.821], [3.995, 1.2, 26.781], [6.001, 2.589, 26.678], [5.992, 4.114, 24.769], [3.995, 11.023, 28.728], [3.995, 1.206, 30.713], [5.995, 2.636, 30.668], [5.996, 3.995, 28.653], [3.995, 5.418, 24.794], [3.995, 6.798, 26.701], [6.008, 8.194, 26.668], [6.049, 9.713, 24.768], [3.995, 5.375, 28.699], [3.995, 6.858, 30.694], [5.991, 8.294, 30.664], [5.992, 9.631, 28.631]]}, "run_times": ["r²SCAN+rVV10 relaxation of a strained layer in VASP, 2 runs (4 to 32 atoms): 65 to 1,855 s each on 16 vCPUs (Intel Xeon).", "r²SCAN and HSE06 levels of a strained layer in VASP, 2 runs (4 to 32 atoms): 246 to 851 s each on 16 vCPUs (Intel Xeon).", "r²SCAN levels of a strained layer, without and with spin–orbit coupling, in VASP, 2 runs (4 to 32 atoms): 62 to 337 s each on 16 vCPUs (AMD EPYC, Intel Xeon).", "r²SCAN relaxation of the superlattice in VASP (128 atoms): 5,018 s on 60 vCPUs (AMD EPYC)."]}